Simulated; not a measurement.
{"formula": "NbBi2", "space_group": "I4/mcm", "property": "optical response and colour of a metal", "method": {"name": "r²SCAN+rVV10", "program": "dft", "known_error": "In our tests on 21 metals, its reflectance near 633 nm missed the measured one by 4 percentage points in the median, but by 19 to 28 in copper, TiN and AuAl₂, and in an earlier test by 38 in VN."}, "notes": ["The spectrum is that of independent particles, without local fields or spin–orbit coupling. The free electrons' damping isn't calculated, but taken as 0.1 eV. The transitions between bands are smeared by 0.1 eV, and their lifetimes, which would smooth peaks and dips, are left out.", "A reflectance is a flat surface's at normal incidence, and the colour is that of its mirror reflection in daylight. They and ε are means over polarisations. The film is free-standing and has that mean ε, and the sunlight is AM1.5G. The sphere is far smaller than the wavelength, and a value for a range is a mean over photon energy. The dip is the lowest clear local minimum from 390 to 750 nm, and its place is only rough.", "The lowest plasmon is taken as the first energy at which ε₁ rises through zero with an ε₂ under 2, or under 5 if that zero is sharp. The strongest peak of energy loss can lie far higher. Over 8 eV ε₁ often grazes zero, so the plasmon can be many eV wide, and another zero could have counted. Its energy hasn't been tested against measurement."], "caution": "The crystal's structure or ground state is in some doubt; see the notes after the results.", "structure": {"cell": {"a": 7.016, "c": 5.936}, "sites": [["Nb", "4a", 0, 0, 0.25], ["Bi", "8h", 0.1557, 0.6557, 0]], "relaxed_in": "r²SCAN+rVV10", "starting_structure": "a calculated one from the Alexandria database"}, "values": {"unscreened_plasma_energy_of_free_electrons_eV": 3.84, "least_unscreened_plasma_energy_over_polarisations_eV": 3.22, "polarisation_of_plasmon_and_onset": "along c", "lowest_plasmon_eV": 17.24, "interband_onset_eV": null, "reflectance_percent": {"450 nm": 53, "550 nm": 54, "633 nm": 53, "650 nm": 52}, "permittivity_at_633_nm": {"ε1": 7.9, "ε2": 24}, "dip_in_reflectance": {"wavelength_nm": 510, "reflectance_percent": 51}, "interband_ε2": {"0.5 eV": 69, "0.75 eV": 42, "1 eV": 40, "1.25 eV": 34, "1.5 eV": 27, "2 eV": 24, "3 eV": 26, "5 eV": 10}, "colour_CIELAB": {"L*": 78, "a*": 1, "b*": 0, "C*": 1}, "sunlight_absorbed_by_an_opaque_piece_percent": 42, "daylight_through_a_10_nm_film_percent": 18, "width_of_hyperbolic_range_eV": 0.0, "absorption_of_a_small_sphere_in_water_um2_per_um3": {"400 to 700 nm": 9.6, "700 to 1350 nm": 4.7}, "mean_interband_ε2_from_800_to_2500_nm": 40}, "ground_state": {"method": "r²SCAN+rVV10", "program": "dft", "energy_above_hull_meV_per_atom": 88, "magnetic_order": "none"}, "notes_on_the_results": {"notes": ["The free electrons' plasma energy is 3.84 eV (3.2 across c and 4.9 along c). The plasmon is given for light polarised along c, where the crystal conducts best. That polarisation's ε₁ first rises through zero at 1.00 eV, but with an ε₂ of 29 that is too damped to count as a plasmon. The lowest zero that is sharp, or has little loss, is the plasmon at 17.24 eV.", "Up to 8 eV, the mean ε₂ of the transitions between bands has a local peak of 27 at 3.1 eV. For light polarised along c, the ε₂ of the transitions between bands is already over 1 at 0.3 eV, the lowest energy that is looked at, so no onset is given. A clear window, in which it stays under 1 just above the plasmon, is looked for only where the plasmon lies under 5 eV.", "The absorption of a small sphere of it in water has no strong, clear peak between 0.5 and 5 eV, but rises to 42 μm² per μm³ by 5 eV. The sphere's plasmon needs ε₁ near −3.5 and a small ε₂.", "From 1.15 eV to 1.46 eV, ε₁ is negative for one polarisation and positive for another, and that is the widest of several such stretches. But to count as hyperbolic it has to be larger in size than ε₂ in both, and no such range is 0.05 eV wide. Within that stretch it comes nearest at 1.34 eV, where ε is −1.5 + 33i across c and 1.3 + 29i along c.", "The remaining notes are on the crystal's structure and ground state.", "Another structure of this formula, one built by analogy with a form of NbSb₂, in space group C2/m, lies 44 meV per atom below the crystal."]}, "run_times": {"this_property": ["r²SCAN+rVV10 single point with independent-particle optics (6 atoms, 360 k-points, 96 bands, k·p interpolation between the k-points): 86 s on 4 vCPUs (Intel Xeon)."]}}